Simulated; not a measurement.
{"formula": "Ni2Pt", "space_group": "Pm", "property": "orbital make-up of the electronic states", "method": {"name": "r²SCAN, with Löwdin's projections of the states", "program": "our DFT code", "known_error": "In our tests on 61 crystals, our DFT code and VASP agreed within 0.05 eV on a centre and 1 point on a share nine times in ten, but another choice of orbitals often changes a share by 10 to 60% of itself, and typically moves a centre by 0.1 eV, or by 0.3 for an early metal's d and 0.7 for a metal's p."}, "notes": ["Our DFT code projects the states on free atoms' orbitals, made orthogonal by Löwdin's method, and our own script averages over energy, so counts and shares are approximate.", "A shell's centre is the mean energy of the middle 80% of its filled states, over all its element's atoms, and its marks are the means around their 10% and 90% points. Its count includes its share of the bonds, so a formally empty shell has one too.", "Energies are from the Fermi level, and states are counted down to −12 eV. A shell may have gaps between its marks, so its centre is a mean and needn't be a level. Weight in a distant band can pull a mark far out, and the centre too.", "Densities of states are of both spins, and are converged to about 5%, except beside narrow peaks and in dips. Those at the Fermi level are averaged over about 0.1 eV, so beside a steep edge they take in its tail.", "The rest of the states lies in shells that aren't named, such as most elements' outer s, or in no orbital, as between the atoms. Most metals' empty p shells aren't projected on, so their neighbours' counts and shares take in part of that weight.", "These states are calculated without spin–orbit coupling, which would split Pt 5d.", "The remaining notes are on the crystal's structure and ground state.", "r²SCAN can give a metal moments that are too large, or that the real one lacks, and can choose the wrong order."], "values": {"filled_shells": {"Ni 3d": {"electrons_per_atom": 8.8, "centre_eV": -2.18, "lower_mark_eV": -4.4, "upper_mark_eV": -0.7}, "Pt 5d": {"electrons_per_atom": 9.0, "centre_eV": -3.93, "lower_mark_eV": -6.1, "upper_mark_eV": -1.0}}, "states_at_the_fermi_level_per_eV_per_atom": 1.11, "mean_states_per_eV_per_atom_in_ranges_from_the_fermi_level": {"−1.5 to 0 eV": 1.65, "−0.3 to 0 eV": 1.03, "0 to 0.3 eV": 1.24, "0 to 1.5 eV": 0.65}, "shares_at_the_fermi_level_percent": {"Ni 3d": 76, "Pt 5d": 17, "the rest": 7}, "states_at_the_fermi_level_per_eV_per_atom_of_its_element": {"Ni 3d": 1.27, "Pt 5d": 0.55}}, "structure": {"cell": {"a": 5.806, "b": 3.64, "c": 7.392, "beta": 108.8}, "sites": [["Ni", "1a", 0, 0, 0], ["Ni", "1a", 0.0081, 0, 0.51], ["Ni", "1a", 0.3212, 0, 0.8287], ["Ni", "1a", 0.3342, 0, 0.3381], ["Ni", "1a", 0.6669, 0, 0.1784], ["Ni", "1b", 0.0046, 0.5, 0.744], ["Ni", "1b", 0.3299, 0.5, 0.5889], ["Ni", "1b", 0.6621, 0.5, 0.4171], ["Pt", "1a", 0.6673, 0, 0.6559], ["Pt", "1b", 0.0007, 0.5, 0.268], ["Pt", "1b", 0.3283, 0.5, 0.0848], ["Pt", "1b", 0.6678, 0.5, 0.9196]], "relaxed_in": "r²SCAN", "starting_structure": "a calculated one from the Alexandria database"}, "ground_state": {"method": "r²SCAN", "program": "our DFT code", "energy_above_hull_meV_per_atom": 25, "magnetic_order": "ferromagnetic"}, "notes_on_the_results": {"notes": ["Within 1.5 eV of the Fermi level the density of states, per eV and atom and averaged over about 0.1 eV, is highest (2.40) at −1.20 eV. Within 1.5 eV of the Fermi level it is lowest (0.27) at the upper end of that range.", "The remaining notes are on the crystal's structure and ground state.", "Another structure of this formula, one from Alexandria in space group Cmcm, lies 18 meV per atom below the crystal."]}, "run_times": {"this_property": ["Our DFT code, r²SCAN single point with density of states (12 atoms, 350 k-points, 2,160-point k-mesh for the density of states, spin-polarised): 3.0 min on 16 vCPUs (AMD EPYC)."]}}